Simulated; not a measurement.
{"formula": "ZnAs2", "space_group": "P2_1/c", "property": "relaxed structure and ground state", "method": {"name": "PBE", "program": "dft", "in_general": "The crystal is relaxed with density functional theory in a plane-wave PAW code, using PBE, a GGA functional, with spin. DFT starts from a learned potential's guess (PET-MAD or PET-OMat) where that lies near the starting structure, and from the starting structure too where the guess goes far. A few collinear magnetic orders are tried wherever a moment survives, and the relaxation keeps the starting symmetry unless such an order lowers it. All this is at 0 K, for perfectly ordered crystals, without zero-point energy, spin–orbit coupling, a Hubbard U or long-range dispersion forces."}, "values": {"volume_Å3_per_atom": 24.17, "density_g_per_cm3": 4.93, "formation_energy_eV_per_atom": -0.159, "band_gap_eV": 0.24, "least_direct_gap_eV": 0.24, "magnetic_order": "none"}, "structure": {"cell": {"a": 9.385, "b": 7.786, "c": 8.132, "beta": 102.53}, "sites": [["Zn", "4e", 0.0805, 0.249, 0.3943], ["Zn", "4e", 0.3885, 0.6003, 0.2232], ["As", "4e", 0.0673, 0.7445, 0.8925], ["As", "4e", 0.2379, 0.5124, 0.4331], ["As", "4e", 0.2434, 0.5082, 0.9364], ["As", "4e", 0.385, 0.576, 0.7196]], "relaxed_in": "PBE", "starting_structure": "a measured one from the Crystallography Open Database", "before_relaxation": {"space_group": "P2_1/c", "cell": {"a": 9.287, "b": 7.691, "c": 8.01, "beta": 102.28}, "sites": [["Zn", "4e", 0.0809, 0.2479, 0.3957], ["Zn", "4e", 0.3925, 0.5963, 0.2207], ["As", "4e", 0.0691, 0.7468, 0.8919], ["As", "4e", 0.2401, 0.513, 0.4345], ["As", "4e", 0.2414, 0.5082, 0.9368], ["As", "4e", 0.3803, 0.5776, 0.7226]]}}, "measured": ["Measured at an unlisted temperature: a = 9.287 Å, b = 7.691 Å, c = 8.010 Å and β = 102.28° (Fleet, Acta Crystallographica B 30, 122, 1974; COD 2106677). The relaxed volume is 3.8% larger. In the measured cell, the relaxed fractional coordinates put every atom within 0.06 Å of its measured place."], "notes_on_the_results": {"notes": ["Relaxed ZnAs₂: space group P2_1/c, 24 atoms in the primitive cell, 24.17 Å³ per atom, 4.93 g/cm³", "Neighbours: Zn1 has 4 As (2 at 2.44, 1 at 2.50 and 1 at 2.51 Å) [ZnAs₄ tetrahedron]. Zn2 has 4 As (1 at 2.49, 1 at 2.52 and 2 at 2.54 Å) [ZnAs₄ tetrahedron, angles 106 to 124°]. As1 has 2 Zn at 2.44 Å and 2 As at 2.45 Å. As2 has 2 As at 2.45 and 2.49 Å and 2 Zn at 2.51 and 2.54 Å. As3 has 2 As at 2.45 and 2.48 Å and 2 Zn at 2.50 and 2.54 Å. As4 has 2 As at 2.48 and 2.49 Å and 2 Zn at 2.49 and 2.52 Å.", "Formation energy: −0.159 eV per atom, from hcp Zn (space group P6_3/mmc) and grey As (space group R-3m).", "Magnetism: no moments survive from a start with parallel spins.", "Band gap (PBE): 0.24 eV, direct, at Γ."]}, "run_times": {"this_calculation": ["The learned potential PET-MAD, first guess at the structure, which DFT may not use (24 atoms): 23 s on 4 vCPUs (AMD EPYC).", "PBE single point, 3 runs (24 atoms): from 11 s (24 k-points, light settings) to 27 s (3×3×3 k-mesh, spin-polarised) on 4 vCPUs (AMD EPYC), summing to 57 s.", "PBE single point, 2 runs (24 atoms): 12 s (96 k-points) and 23 s (72 k-points) on 16 vCPUs (AMD EPYC).", "PBE relaxation (24 atoms, 36 k-points, 6 steps): 16 s on 16 vCPUs (AMD EPYC).", "PBE single point with band energies (24 atoms, 40 k-points, bands at 99 k-points): 22 s on 16 vCPUs (AMD EPYC).", "PBE single point with band energies (24 atoms, 40 k-points, bands at 5 k-points): 19 s on 4 vCPUs (AMD EPYC).", "Together these used 26 vCPU-minutes."]}}